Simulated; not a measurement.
{"material": "SrZn5", "space_group": "P6/mmm (191)", "method": "Plane-wave PAW DFT in our DFT code, on a perfect, fully ordered crystal, which may really be disordered, or stable only at another pressure or temperature. The main method, r²SCAN, relaxed it at 0 K within its space group, and searched its primitive cell for a lower electronic or magnetic state. Its Fermi surface is in r²SCAN, PBEsol, LAK (the meta-GGA of Lebeda, Aschebrock and Kümmel), HSE06 and r²SCAN with spin–orbit coupling, all from that structure and any moments, with no further search. Spin–orbit coupling is left out unless it's named. The interpolated bands were cut into sheets at a row of energies, for a thermal mean at 295 K, and Chambers's formula was summed over the electrons' semiclassical orbits on them, without magnetic breakdown. Except in any section on phonons, the scattering isn't calculated. Every state is assumed to have either the same mean free path λ or the same relaxation time, whose size then cancels from the weak-field Hall coefficient. In r²SCAN, PBEsol, LAK, HSE06 and r²SCAN with spin–orbit coupling the sheets are the program's coarser ones, since the run with the usual ones failed. The Hall tensors for assumed scattering in r²SCAN, PBEsol, LAK, HSE06 and r²SCAN with spin–orbit coupling, at 295 K, and any bands' parts of them, come instead from further runs, in which our own code summed the weak-field limit of Chambers's formula over the sheets' triangles, with no orbits. Those sheets were cut at the usual accuracy, though in r²SCAN, PBEsol, LAK, HSE06 and r²SCAN with spin–orbit coupling without the program's optional refinement.", "definitions": "The Hall tensor R is that of E = (R B) × J, and is negative for electrons. Its mean is a third of its trace. The Hall density is 1/|eR|, from that mean, and counts the carriers only for a single round pocket. ρλ is the resistivity times an equal path, and its mean is that of the mean conductivity. The Hall mobility is the size of the mean R over the mean resistivity, so in an anisotropic metal it mixes directions. It's left out where the anisotropy is extreme, or puts it above the mobility for every choice of axes. The ballistic conductance is per area of the named plane. x lies along a, y in the plane of a and b, and z at right angles to both.", "tests": "Our tests, as shares of a Hall tensor's largest component (or of 0.5e-10 m³/C, if that is more), for assumed scattering: in the main method, finer meshes and sheets moved about 4,000 metals' tensors at 0 K by a median 0.3%, about one in 100 by over 10%, and the worst by 56%. Our own sum over the triangles stands in for the orbits where the usual sheets failed, where ρλ differs over tenfold between directions, or where the tensors at 0 and 295 K lie very far apart. In PBEsol, VASP with BoltzTraP2 repeated 131 cells of up to 8 atoms within a median 2.5% for equal paths and 5% for equal times, though a tenth were over about 20% off, and the worst 73%. The finer settings moved the mean transverse magnetoresistance at 100 T nm by a median 0.3% of itself and up to 20%, where it's over 0.001%. HSE06's k-mesh is twice as coarse as the others', and neither it nor the phonons' meshes were tested.", "lab_check": "Our Hall coefficients missed their lab check, which was fixed beforehand for equal paths. In 15 nonmagnetic compounds at room temperature, two of them silicides and none an aluminide, the main method's differed from the measured ones by a median 59%, with one sign wrong, and 5 of 14 elements' signs were wrong too. For equal times the compounds' differed by 57%, with no sign wrong. With the phonons' own scattering they differed by 39%, with no sign wrong, in the 14 that gave a value. Most of the measurements are of films or were read off figures, and three doubtful ones were left out. Other studies of three of our worst misses, which we looked for only afterwards, differ from those used by up to tenfold and lie nearer to ours, so these figures may overstate our errors up to twofold.", "series": ["The Sr–Zn system: Hall coefficients", "Crystals in P6/mmm with 2+3 Zn and 1 X in the primitive cell: Hall coefficients", "Crystals in P6/mmm with 1 Sr and 2+3 X in the primitive cell: Hall coefficients"], "doubts": ["Some of these results are doubtful; see the notes after them."], "with_the_phonons'_scattering": "Its phonons weren't calculated, so its stability is unchecked too.", "Hall_coefficient_at_295_K_for_assumed_scattering_1e-10_m3_C": {"r²SCAN": {"equal_mean_free_paths": {"field along a": 1.7, "field along c": 0.201, "mean": 1.2}, "equal_relaxation_times": {"field along a": 0.298, "field along c": 1.03, "mean": 0.541}}, "PBEsol": {"equal_mean_free_paths": {"field along a": 1.59, "field along c": 0.01, "mean": 1.06}, "equal_relaxation_times": {"field along a": 0.129, "field along c": 0.866, "mean": 0.375}}, "LAK": {"equal_mean_free_paths": {"field along a": 1.78, "field along c": 0.379, "mean": 1.31}, "equal_relaxation_times": {"field along a": 0.457, "field along c": 1.15, "mean": 0.687}}, "HSE06": {"equal_mean_free_paths": {"field along a": 1.72, "field along c": 0.233, "mean": 1.23}, "equal_relaxation_times": {"field along a": 0.326, "field along c": 0.877, "mean": 0.51}}, "r²SCAN with spin–orbit coupling": {"equal_mean_free_paths": {"field along a": 1.71, "field along c": 0.213, "mean": 1.21}, "equal_relaxation_times": {"field along a": 0.32, "field along c": 1.05, "mean": 0.564}}}, "its_mean_for_equal_paths": {"sign": "All 5 methods with a value have it positive, though they share that assumption.", "range_across_methods_1e-10_m3_C": 0.25, "as_percent_of_their_mean_size": 21.0}, "from_that_mean": {"r²SCAN": {"sign": "as of holes", "Hall_density_1e22_per_cm3": 5.2, "Hall_density_per_atom": 0.946, "Hall_mobility_for_each_nm_of_path_cm2_V_s": 0.97}, "PBEsol": {"sign": "as of holes", "Hall_density_1e22_per_cm3": 5.88, "Hall_density_per_atom": 1.07, "Hall_mobility_for_each_nm_of_path_cm2_V_s": 0.878}, "LAK": {"sign": "as of holes", "Hall_density_1e22_per_cm3": 4.76, "Hall_density_per_atom": 0.867, "Hall_mobility_for_each_nm_of_path_cm2_V_s": 1.04}, "HSE06": {"sign": "as of holes", "Hall_density_1e22_per_cm3": 5.09, "Hall_density_per_atom": 0.926, "Hall_mobility_for_each_nm_of_path_cm2_V_s": 0.993}, "r²SCAN with spin–orbit coupling": {"sign": "as of holes", "Hall_density_1e22_per_cm3": 5.15, "Hall_density_per_atom": 0.938, "Hall_mobility_for_each_nm_of_path_cm2_V_s": 0.978}}, "by_band_in_r²SCAN_for_equal_paths": {"about": "The bands near the Fermi level, upwards in energy, but for those with next to no part. Two that a screw axis sticks together on a face of the zone count as one.", "bands": [{"percent_of_the_conductivity": 2.5, "part_of_the_mean_Hall_coefficient_1e-10_m3_C": 0.453}, {"percent_of_the_conductivity": 6.5, "part_of_the_mean_Hall_coefficient_1e-10_m3_C": 0.794}, {"percent_of_the_conductivity": 46.9, "part_of_the_mean_Hall_coefficient_1e-10_m3_C": 1.09}, {"percent_of_the_conductivity": 44.1, "part_of_the_mean_Hall_coefficient_1e-10_m3_C": -1.13}]}, "magnetoresistance": {"about": "The rise of the resistivity in a field, in % and to no finer than 0.001, for equal paths. It depends only on the field times the path. A mean is over fields and currents along x, y and z. These values have no lab check.", "transverse_mean": {"r²SCAN": {"100 T nm": 2.6, "1000 T nm": 59.0}, "PBEsol": {"100 T nm": 2.8, "1000 T nm": 61.0}, "LAK": {"100 T nm": 2.6, "1000 T nm": 58.0}, "HSE06": {"100 T nm": 2.7, "1000 T nm": 59.0}, "r²SCAN with spin–orbit coupling": {"100 T nm": 2.6, "1000 T nm": 59.0}}, "longitudinal_mean": {"r²SCAN": {"100 T nm": 1.0, "1000 T nm": 17.0}, "PBEsol": {"100 T nm": 1.1, "1000 T nm": 18.0}, "LAK": {"100 T nm": 1.0, "1000 T nm": 17.0}, "HSE06": {"100 T nm": 1.0, "1000 T nm": 17.0}, "r²SCAN with spin–orbit coupling": {"100 T nm": 0.99, "1000 T nm": 17.0}}, "in_r²SCAN_at_100_T_nm": {"field along x": {"current along x": 1.1, "current along y": 2.6, "current along z": 2.5}, "field along y": {"current along x": 2.6, "current along y": 1.3, "current along z": 2.6}, "field along z": {"current along x": 2.6, "current along y": 2.6, "current along z": 0.65}}}, "Fermi_surface": {"r²SCAN": {"rho_lambda_1e-16_ohm_m2": {"along a": 13.3, "along c": 10.9, "mean": 12.4}, "mean_speed_1e5_m_s": 9.18, "ballistic_conductance_1e15_S_m2": {"(0001)": 0.588, "(10-10)": 0.536, "(11-20)": 0.563, "(10-11)": 0.643}}, "PBEsol": {"rho_lambda_1e-16_ohm_m2": {"along a": 13.1, "along c": 10.5, "mean": 12.1}, "mean_speed_1e5_m_s": 8.82, "ballistic_conductance_1e15_S_m2": {"(0001)": 0.613, "(10-10)": 0.549, "(11-20)": 0.575, "(10-11)": 0.659}}, "LAK": {"rho_lambda_1e-16_ohm_m2": {"along a": 13.3, "along c": 11.3, "mean": 12.6}, "mean_speed_1e5_m_s": 9.23, "ballistic_conductance_1e15_S_m2": {"(0001)": 0.562, "(10-10)": 0.532, "(11-20)": 0.56, "(10-11)": 0.63}}, "HSE06": {"rho_lambda_1e-16_ohm_m2": {"along a": 13.2, "along c": 11.0, "mean": 12.4}, "mean_speed_1e5_m_s": 10.1, "ballistic_conductance_1e15_S_m2": {"(0001)": 0.579, "(10-10)": 0.538, "(11-20)": 0.567, "(10-11)": 0.642}}, "r²SCAN with spin–orbit coupling": {"rho_lambda_1e-16_ohm_m2": {"along a": 13.3, "along c": 10.9, "mean": 12.4}, "mean_speed_1e5_m_s": 9.17, "ballistic_conductance_1e15_S_m2": {"(0001)": 0.587, "(10-10)": 0.535, "(11-20)": 0.562, "(10-11)": 0.642}}}, "at_0_K": {"Hall_coefficient_1e-10_m3_C": {"r²SCAN": {"equal_mean_free_paths": {"field along a": 1.7, "field along c": 0.197, "mean": 1.2}, "equal_relaxation_times": {"field along a": 0.282, "field along c": 1.0, "mean": 0.521}}}, "largest_change_of_a_component_with_finer_meshes_and_sheets_in_r²SCAN": {"equal_mean_free_paths": {"1e-10_m3_C": 0.003, "percent_of_the_largest_component": 0.2}, "equal_relaxation_times": {"1e-10_m3_C": 0.004, "percent_of_the_largest_component": 0.4}}}, "copper_calculated_likewise": {"Hall_coefficient_at_295_K_1e-10_m3_C": {"with_the_phonons'_scattering": {"r²SCAN": -0.399, "PBEsol": -0.389, "RPBE": -0.477}, "equal_mean_free_paths": {"r²SCAN": -0.357, "PBEsol": -0.358, "LAK": -0.35, "HSE06": -0.375}, "equal_relaxation_times": {"r²SCAN": -0.452, "PBEsol": -0.453, "LAK": -0.444, "HSE06": -0.472}}, "transverse_magnetoresistance_at_100_T_nm_percent": {"r²SCAN": 0.027, "PBEsol": 0.027, "LAK": 0.027, "HSE06": 0.028}}, "structure_in_r²SCAN": {"conventional_cell": {"lengths_A": [5.4785, 5.4785, 4.2013], "angles_deg": [90.0, 90.0, 120.0]}, "primitive_vectors_A": [[5.4785, 0.0, 0.0], [-2.7392, 4.7445, 0.0], [0.0, 0.0, 4.2013]], "fractional_sites": [["Sr", 0.0, 0.0, 0.0], ["Zn", 0.3333, 0.6667, 0.0], ["Zn", 0.6667, 0.3333, 0.0], ["Zn", 0.5, 0.0, 0.5], ["Zn", 0.0, 0.5, 0.5], ["Zn", 0.5, 0.5, 0.5]]}, "notes_on_the_results": {"doubts": ["In HSE06 the program warned of a possible lower state, with a gap or unpaired spins, though true metals can get that warning too. None was searched for."]}, "run_times": ["r²SCAN relaxation of the crystal, with a search for lower electronic states, in our DFT code (6 atoms): 33 s on 32 vCPUs (AMD EPYC).", "r²SCAN Fermi sheets at 295 K, with their orbits in a magnetic field, in our DFT code, in which at least one calculation stopped for want of memory: 77 s on 16 vCPUs (Intel Xeon).", "r²SCAN Fermi sheets at 295 K, with their orbits in a magnetic field, in our DFT code (6 atoms): 103 s on 16 vCPUs (Intel Xeon).", "r²SCAN Fermi sheets at 0 K, with their orbits in a magnetic field, in our DFT code, 2 runs (6 atoms): 24 to 89 s each on 16 vCPUs (AMD EPYC, Intel Xeon).", "PBEsol Fermi sheets at 295 K, with their orbits in a magnetic field, in our DFT code, in which at least one calculation stopped for want of memory: 51 s on 16 vCPUs (AMD EPYC).", "PBEsol Fermi sheets at 295 K, with their orbits in a magnetic field, in our DFT code (6 atoms): 44 s on 16 vCPUs (AMD EPYC 9755).", "LAK Fermi sheets at 295 K, with their orbits in a magnetic field, in our DFT code, in which at least one calculation stopped for want of memory: 117 s on 16 vCPUs (Intel Xeon).", "LAK Fermi sheets at 295 K, with their orbits in a magnetic field, in our DFT code (6 atoms): 52 s on 16 vCPUs (AMD EPYC 9755).", "HSE06 Fermi sheets at 295 K, with their orbits in a magnetic field, in our DFT code, in which at least one calculation stopped for want of memory: 139 s on 16 vCPUs (AMD EPYC 9755).", "HSE06 Fermi sheets at 295 K, with their orbits in a magnetic field, in our DFT code (6 atoms): 87 s on 16 vCPUs (Intel Xeon).", "r²SCAN with spin–orbit coupling Fermi sheets at 295 K, with their orbits in a magnetic field, in our DFT code, in which at least one calculation stopped for want of memory: 76 s on 16 vCPUs (AMD EPYC).", "r²SCAN with spin–orbit coupling Fermi sheets at 295 K, with their orbits in a magnetic field, in our DFT code (6 atoms): 81 s on 16 vCPUs (Intel Xeon).", "r²SCAN Fermi sheets at 295 K, for the sum over their triangles, in our DFT code (6 atoms): 41 s on 16 vCPUs (Intel Xeon).", "PBEsol Fermi sheets at 295 K, for the sum over their triangles, in our DFT code (6 atoms): 14 s on 16 vCPUs (AMD EPYC).", "LAK Fermi sheets at 295 K, for the sum over their triangles, in our DFT code (6 atoms): 15 s on 16 vCPUs (AMD EPYC).", "HSE06 Fermi sheets at 295 K, for the sum over their triangles, in our DFT code (6 atoms): 26 s on 16 vCPUs (AMD EPYC).", "r²SCAN with spin–orbit coupling Fermi sheets at 295 K, for the sum over their triangles, in our DFT code (6 atoms): 99 s on 16 vCPUs (Intel Xeon)."]}